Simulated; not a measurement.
{"formula": "MgCd2ZnO4", "space_group": "Imma", "property": "point defect", "of": {"defect": "Mg on Zn's site"}, "method": {"name": "r²SCAN supercell at one k-point, searched from several starting structures in PBEsol, corrected for its size, and set against HSE06's band edges", "program": "VASP 6.6.1, with our DFT code for the band edges and the permittivity, and pydefect 0.10.1 for the correction", "known_error": "This sort of defect wasn't checked systematically, but donors' levels deeper than 0.1 eV were 0.4 eV from measured ones on average, and anion vacancies' 0.6 eV; formation energies were 0.5 eV off for Schottky and Frenkel pairs, nearly all in halides, and a like calculation of neutral oxygen vacancies was 0.8 eV off."}, "notes": ["Charges from +2 to −2 were calculated, in a supercell of 96 atoms whose images lie 11.0 Å apart. There, at one mean-value k-point, away from Γ, VASP relaxed 16 defect structures with PBEsol, and then, with r²SCAN, the best at each charge that the defect held. A relaxation stops, often at its first step in the second functional, once it is predicted to gain under 4 meV more in the first or 8 meV in the second, and that gain is counted. One that runs out of steps may have up to 50 meV left. The size correction (after Kumagai and Oba) uses a static permittivity of 17.7 to 18.5 by axis.", "An electron that might trap itself beside it wasn't sought. Only the nearest neighbours are listed, so longer bonds may be left out.", "The remaining notes are on the crystal's structure and ground state.", "The gap of an oxide of Zn, Cd, In or tetravalent Sn in r²SCAN is often half the real one."], "caution": "Some of these results are doubtful; see the notes after them.", "values": {"host_band_gap_eV": 1.92, "stable_charges": [0], "transition_levels": [], "formation_energy_with_fermi_level_at_valence_band_top_eV": {"+2": 0.71, "0": -0.22}, "formation_energy_with_fermi_level_in_mid_gap_eV": -0.22, "growth_for_these_energies": {"favours_the_defect": "most", "chemical_potentials_from_elements_at_0_K_eV": {"Mg": -4.85, "Zn": -2.17}, "in_equilibrium_with": ["the phases into which the crystal would decompose, in its place", "solid MgO from the Materials Project", "solid ZnO from the Materials Project"]}}, "structure": {"cell": {"a": 6.327, "b": 6.345, "c": 8.975}, "sites": [["Mg", "4c", 0.25, 0.25, 0.25], ["Cd", "4a", 0, 0, 0], ["Cd", "4d", 0.25, 0.25, 0.75], ["Zn", "4b", 0, 0, 0.5], ["O", "8h", 0, 0.0206, 0.2577], ["O", "8i", 0.2314, 0.25, 0.4894]], "relaxed_in": "r²SCAN", "starting_structure": "a calculated one from the Alexandria database"}, "ground_state": {"method": "r²SCAN", "program": "our DFT code", "energy_above_hull_meV_per_atom": 77, "magnetic_order": "none"}, "notes_on_the_results": {"notes": ["Its formation energy is below zero at every Fermi level, so either the crystal takes up this defect in bulk, or a competing phase that would limit it isn't listed.", "Aligned by the mean electrostatic potential, HSE06's valence-band top lies 0.81 eV below r²SCAN's, and its conduction-band bottom 0.15 eV above r²SCAN's, whose gap is 0.96 eV with the supercell's settings. Unless it is said below, a deep level stays put while those edges move, so its depth changes by that edge's shift.", "The defect is neutral at every Fermi level, with no level in the gap. No positive state was found to be stable in the gap (though the crossing (+2/0) lies only 0.47 eV inside the valence band).", "At a charge of 0, it has 6 O at 2.15 Å, where Zn had 6 O at 2.17 Å.", "These energies put the crystal 77 meV per atom above its competing phases of other formulas, so it is taken as level with them, which narrows the chemical potentials' range or fixes them.", "O₂ is taken as no richer than at 1000 K and 1 bar, and all else is at 0 K. No growth is in equilibrium with so unstable a crystal. Its own atoms' chemical potentials are on average 0.08 eV higher than those that are used, and one element's may be many times that, which would shift the formation energies, but not the levels."]}, "run_times": {"this_property": ["Our DFT code, r²SCAN single point (16 atoms, 4×4×4 k-mesh): 14 s on 4 vCPUs (Intel Xeon Platinum 8488C).", "Our DFT code, HSE06 single point with band energies, 2 runs (16 atoms, 75 k-points): 45 s (bands at 3 k-points) and 59 s (bands at 1 k-point) on 16 vCPUs (AMD EPYC).", "Our DFT code, r²SCAN single point with band energies (16 atoms, 5×5×5 k-mesh, bands at 4 k-points): 6 s on 16 vCPUs (AMD EPYC).", "Our DFT code, r²SCAN DFPT Γ-point phonons, permittivity and Born charges with their ground state (16 atoms, 5×5×5 k-mesh, 7×7×7 k-mesh for the density and further k-points of its own for the field's response): 96 s on 16 vCPUs (AMD EPYC).", "pydefect, finite-size charge corrections, 18 runs: 1 to 2 s each on 4 vCPUs, summing to 32 s.", "Its runs, timed or not, include those on the perfect crystal, and any on an element, but not those behind its hull of competing phases."]}}